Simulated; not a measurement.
{"subject": "Diffusion of Ga along the coincidence interface of Rh(111) with β-Si3N4(0001)", "series": ["Solutes and the host's own atoms diffusing along the coincidence interface of Rh(111) with β-Si3N4(0001), in which the moving element changes", "Diffusion of Ga along interfaces of Rh (fcc), in which the liner or cap changes"], "method": "Plane-wave PAW r²SCAN, at a cutoff of 510 eV, with no spin–orbit coupling, zero-point energy, tunnelling or entropy. The periodic cell has 293 sites and one defect, 13.4 Å from its images. Its size is fixed, as are the atoms at its second interface, 10.7 Å away through the Rh and 12.0 Å on the other side. The perfect crystal's cell has 108 sites, and meshes that are about as dense. A learned potential proposed the defect's forms and the hops between them, some of several atoms at once, from 4.4 Å into the Rh, where heights are negative, to 1.0 Å beyond the interface. The guest wasn't tried on the sites of the Si3N4 or inside that, where it may lie lower. An optimiser of ours then relaxed on r²SCAN's forces the forms that might be lowest, and the forms and saddles of the lowest routes, aiming at 0.03 eV/Å, on 2 k-points and with a Gaussian smearing of 0.25 eV. Those runs had no spin. It passed by those of the host's hops that the potential, corrected by the case's DFT results, put about 0.3 eV or more under their route's top. For some lesser hop it found only a path that stays under the route's top, and no saddle. Hops in which atoms pass from site to site in a ring round the cell were left out. Each relaxed hop was traced from end to end, in steps that move no atom by more than about 1 Å, so a short one may have no points but its ends and its top. No frequencies were calculated. Each energy is a single point on 19 k-points, with a search for lower electronic states, extrapolated from a smearing of 0.15 eV. There the program solves a few k-points and interpolates to the rest, and the search's trials take a coarser mesh. The other methods are such single points on r²SCAN's deciding structures, on 19 k-points, scaled to their own volume of Rh: PBEsol (480 eV, lengths × 0.9943) and RPBE (480 eV, lengths × 1.0142). Lengths, charges and moments are r²SCAN's. A route is a chain of hops that carries Ga on without end, at least partly along the named direction, and its migration barrier is its highest point over that defect's lowest form. A guest and its vacancy or extra atom travel together, within about half the cell's width, so routes on which they part are left out. Each activation energy counts from the lowest state in its own cell, so where the interface binds the mover it can have a higher one than the crystal and still carry more. An activation energy adds the cost of forming that defect from the lowest state of Ga in the same cell, with the host's atoms taken from or given to the perfect crystal.", "known_errors": "In random cases without a gap, a second search, twice as hard and on another potential, changed the easiest direction's value by 0.03 eV on average (2% of the mean value), and by over 0.1 eV in 4 of 32, and the other direction's by 0.02 eV on average (1% of the mean value), and by over 0.1 eV in 3 of 32. In tests, mostly of metals' grain boundaries, a new search in a cell of about twice the area changed the easiest direction's value by 0.15 eV on average (8% of the mean value), and by over 0.1 eV in 7 of 12, and the other direction's by 0.13 eV on average (6% of the mean value), and by over 0.1 eV in 3 of 11. One ordered boundary or interface at 0 K isn't a real one, which is more disordered and has many routes.", "lab_check": "This sort missed its lab check, of activation energies along wires' interfaces. Differences between liners or caps were off by 0.39 eV, or 128% of their measured size. Real liners and caps are often amorphous, and ours are crystals.", "clean_interface": {"method": "r²SCAN", "surface_cells_of_wire_and_partner": [25, 3], "angle_between_their_shortest_lattice_vectors_deg": 30.0, "wire_strain_percent": 0, "partner_principal_strains_percent": [2.0, 2.0], "wire_thickness_A": 10.7, "partner_thickness_A": 12.0, "wire_atoms_in_a_full_layer": 25, "wire_atoms_added_at_the_interface": 0, "wires_outer_layers": [{"atoms": 25, "spacing_from_the_partners_first_layer_A": 1.95}], "pairs_across_the_interface": {"Rh-N": {"shortest_A": 2.08, "within_2.56_A": {"pairs_per_nm2": 11.5, "mean_A": 2.2}}, "Rh-Si": {"shortest_A": 2.26, "within_3.04_A": {"pairs_per_nm2": 19.2, "mean_A": 2.67}}}, "work_of_separation_J_m2": 2.5, "work_of_parting_one_layer_within_the_wire_J_m2": 3.88, "found_by": "learned potentials' searches over translations and the number of the wire's atoms, with the lowest forms relaxed in r²SCAN. The orientation and termination were chosen, and the interface was kept sharp."}, "in_the_perfect_crystal": [{"defect": "Ga on a site", "searched": {"PET-MAD": {"starts": 5, "forms": 1}, "r²SCAN": {"forms": 1}}, "forms": [{"form": "A", "Ga": {"neighbours_A": {"Rh": [2.69, 2.69, 2.69, 2.69, 2.69, 2.69, 2.69, 2.69, 2.69, 2.69, 2.69, 2.69]}, "next_atom_beyond_those_A": 3.79, "Voronoi_volume_A3": 13.7, "from_the_nearest_Rh_site_A": 0.0, "Bader_charge_e": 0.68}, "over_the_lowest_form_eV": {"r²SCAN": 0.0}}], "lowest_form_over_the_lowest_state_of_Ga_here_eV": {"r²SCAN": 0.0, "PBEsol": 0.0, "RPBE": 0.0}}, {"defect": "Ga in place of Rh, with one Rh vacancy", "searched": {"PET-MAD": {"starts": 20, "forms": 4, "paths": 8}, "r²SCAN": {"forms": 3, "paths": 2}}, "forms": [{"form": "A", "Ga": {"neighbours_A": {"Rh": [2.63, 2.63, 2.63, 2.63, 2.68, 2.68, 2.73, 2.73, 2.73, 2.73, 2.77]}, "next_atom_beyond_those_A": 3.7, "Voronoi_volume_A3": 14.8, "from_the_nearest_Rh_site_A": 0.09, "Bader_charge_e": 0.65}, "emptiest_Rh_site_before_it_was_emptied": {"neighbours_A": {"Rh": [2.69, 2.69, 2.69, 2.69, 2.69, 2.69, 2.69, 2.69, 2.69, 2.69, 2.69, 2.69]}, "next_atom_beyond_those_A": 3.8, "Voronoi_volume_A3": 13.7}, "nearest_atom_to_that_site_now_A": 2.59, "Ga_to_that_A": 2.59, "over_the_lowest_form_eV": {"r²SCAN": 0.0}}, {"form": "B", "Ga": {"neighbours_A": {"Rh": [2.67, 2.67, 2.67, 2.67, 2.69, 2.69, 2.7, 2.7, 2.7, 2.7, 2.7, 2.74]}, "next_atom_beyond_those_A": 3.77, "Voronoi_volume_A3": 13.8, "from_the_nearest_Rh_site_A": 0.04, "Bader_charge_e": 0.69}, "emptiest_Rh_site_before_it_was_emptied": {"neighbours_A": {"Rh": [2.69, 2.69, 2.69, 2.69, 2.69, 2.69, 2.69, 2.69, 2.69, 2.69, 2.69, 2.69]}, "next_atom_beyond_those_A": 3.8, "Voronoi_volume_A3": 13.7}, "nearest_atom_to_that_site_now_A": 2.63, "Ga_to_that_A": 5.34, "over_the_lowest_form_eV": {"r²SCAN": 0.05}}], "lowest_form_over_the_lowest_state_of_Ga_here_eV": {"r²SCAN": 1.72, "PBEsol": 1.93, "RPBE": 1.6}, "main_hops": [{"hop": 1, "between_forms": ["A", "A"], "atoms_that_move_A": [["Ga", 2.5]], "Ga_at_the_top": {"neighbours_A": {"Rh": [2.4, 2.41, 2.41, 2.41]}, "next_atom_beyond_those_A": 2.94, "Voronoi_volume_A3": 17.0, "Bader_charge_e": 0.72}, "top_over_its_two_ends_eV": {"r²SCAN": [0.58, 0.58]}, "top_over_the_lowest_form_eV": {"r²SCAN": 0.58}}, {"hop": 2, "between_forms": ["A", "A"], "atoms_that_move_A": [["Rh", 2.63]], "Rh_at_the_top": {"neighbours_A": {"Ga": [2.41], "Rh": [2.45, 2.48, 2.55, 2.82, 2.82, 3.03, 3.03]}, "next_atom_beyond_those_A": 3.42, "Voronoi_volume_A3": 17.3, "Bader_charge_e": -0.05}, "top_over_its_two_ends_eV": {"r²SCAN": [1.64, 1.64]}, "top_over_the_lowest_form_eV": {"r²SCAN": 1.64}}], "lowest_route_in_any_direction": {"hops_in_a_repeat": 4, "repeat_A": 2.69, "highest_hop": 2, "migration_barrier_eV": {"r²SCAN": 1.64, "PBEsol": 1.78, "RPBE": 1.54}}}, {"defect": "Ga as an interstitial, or on a site beside an interstitial Rh atom", "not_calculated": "The learned potential put this defect's forms, and any routes that it found, over 1 eV above another's."}], "at_the_interface": [{"defect": "Ga on a site", "searched": {"PET-MAD": {"starts": 34, "forms": 18}, "r²SCAN": {"forms": 2}}, "forms": [{"form": "A", "Ga": {"height_A": -1.12, "neighbours_A": {"Rh": [2.49, 2.49, 2.49, 2.61, 2.61, 2.62, 2.79, 2.79, 2.79]}, "next_atom_beyond_those_A": 3.23, "Voronoi_volume_A3": 14.9, "from_the_nearest_Rh_site_A": 0.06, "Bader_charge_e": 0.67}, "over_the_lowest_form_eV": {"r²SCAN": 0.0}}], "lowest_form_over_the_lowest_state_of_Ga_here_eV": {"r²SCAN": 0.0, "PBEsol": 0.0, "RPBE": 0.0}}, {"defect": "Ga in place of Rh, with one Rh vacancy", "searched": {"PET-MAD": {"starts": 292, "forms": 275, "paths": 460}, "r²SCAN": {"forms": 16, "paths": 9, "further_tops_looked_at": 4}}, "forms": [{"form": "A", "Ga": {"height_A": -1.06, "neighbours_A": {"Rh": [2.54, 2.55, 2.57, 2.58, 2.58, 2.65, 2.74, 3.01], "N": [3.08]}, "next_atom_beyond_those_A": 3.19, "Voronoi_volume_A3": 16.4, "from_the_nearest_Rh_site_A": 0.25, "Bader_charge_e": 0.65}, "emptiest_Rh_site_before_it_was_emptied": {"height_A": -0.85, "neighbours_A": {"N": [2.32, 2.78], "Si": [2.41, 2.8], "Rh": [2.55, 2.63, 2.66, 2.68, 2.71, 2.77, 2.85, 2.88, 2.94]}, "next_atom_beyond_those_A": 3.52, "Voronoi_volume_A3": 13.5}, "nearest_atom_to_that_site_now_A": 2.3, "Ga_to_that_A": 2.3, "over_the_lowest_form_eV": {"r²SCAN": 0.0}}, {"form": "B", "Ga": {"height_A": -1.12, "neighbours_A": {"Rh": [2.42, 2.51, 2.56, 2.58, 2.63, 2.65, 2.67, 3.0], "N": [2.81], "Si": [2.86]}, "next_atom_beyond_those_A": 3.26, "Voronoi_volume_A3": 15.5, "from_the_nearest_Rh_site_A": 0.32, "Bader_charge_e": 0.7}, "emptiest_Rh_site_before_it_was_emptied": {"height_A": -1.0, "neighbours_A": {"N": [2.08], "Si": [2.4], "Rh": [2.61, 2.62, 2.64, 2.64, 2.66, 2.71, 2.72, 2.73, 2.85]}, "next_atom_beyond_those_A": 3.29, "Voronoi_volume_A3": 12.8}, "nearest_atom_to_that_site_now_A": 1.88, "Ga_to_that_A": 2.54, "over_the_lowest_form_eV": {"r²SCAN": 0.21}}, {"form": "C", "Ga": {"height_A": -0.86, "neighbours_A": {"N": [2.1]}, "next_atom_beyond_those_A": 2.54, "Voronoi_volume_A3": 15.7, "from_the_nearest_Rh_site_A": 0.05, "Bader_charge_e": 0.82}, "emptiest_Rh_site_before_it_was_emptied": {"height_A": -0.9, "neighbours_A": {"N": [2.47], "Si": [2.49], "Rh": [2.64, 2.64, 2.67, 2.71, 2.71, 2.73, 2.74, 2.78, 2.81]}, "next_atom_beyond_those_A": 3.33, "Voronoi_volume_A3": 15.0}, "nearest_atom_to_that_site_now_A": 2.47, "Ga_to_that_A": 2.68, "over_the_lowest_form_eV": {"r²SCAN": 0.7}}, {"form": "D", "Ga": {"height_A": -1.16, "neighbours_A": {"Rh": [2.55, 2.56, 2.56, 2.63, 2.63, 2.64, 2.64, 3.02], "N": [2.8], "Si": [2.86]}, "next_atom_beyond_those_A": 3.44, "Voronoi_volume_A3": 16.8, "from_the_nearest_Rh_site_A": 0.32, "Bader_charge_e": 0.64}, "emptiest_Rh_site_before_it_was_emptied": {"height_A": -0.85, "neighbours_A": {"N": [2.11]}, "next_atom_beyond_those_A": 2.63, "Voronoi_volume_A3": 14.3}, "nearest_atom_to_that_site_now_A": 2.24, "Ga_to_that_A": 2.54, "over_the_lowest_form_eV": {"r²SCAN": 1.24}}], "lowest_form_over_the_lowest_state_of_Ga_here_eV": {"r²SCAN": 0.77, "RPBE": 0.67}, "main_hops": [{"hop": 1, "between_forms": ["C", "D"], "atoms_that_move_A": [["Ga", 2.51]], "Ga_at_the_top": {"height_A": -0.94, "neighbours_A": {"Rh": [2.34, 2.38, 2.48]}, "next_atom_beyond_those_A": 2.97, "Voronoi_volume_A3": 19.2, "Bader_charge_e": 0.72}, "top_over_its_two_ends_eV": {"r²SCAN": [0.91, 0.38]}, "top_over_the_lowest_form_eV": {"r²SCAN": 1.61}}, {"hop": 2, "between_forms": ["B", "D"], "atoms_that_move_A": [["Rh", 2.59]], "Rh_at_the_top": {"height_A": -1.1, "neighbours_A": {"Si": [2.3], "Ga": [2.4], "Rh": [2.44, 2.66, 2.75, 2.9, 2.9], "N": [2.83]}, "next_atom_beyond_those_A": 3.39, "Voronoi_volume_A3": 17.0, "Bader_charge_e": -0.36}, "top_over_its_two_ends_eV": {"r²SCAN": [1.78, 0.75]}, "top_over_the_lowest_form_eV": {"r²SCAN": 1.99}}], "lowest_route_along_[-101]": {"hops_in_a_repeat": 26, "repeat_A": {"[-101]": 13.44, "[1-21]": 0.0}, "highest_hop": 2, "migration_barrier_eV": {"r²SCAN": 1.99, "PBEsol": 2.04, "RPBE": 1.86}}, "lowest_route_along_[1-21]": {"hops_in_a_repeat": 26, "repeat_A": {"[-101]": 6.72, "[1-21]": 11.64}, "highest_hop": 2, "migration_barrier_eV": {"r²SCAN": 1.99, "PBEsol": 2.04, "RPBE": 1.86}}}, {"defect": "Ga as an interstitial, or on a site beside an interstitial Rh atom", "searched": {"PET-MAD": {"starts": 273, "forms": 89, "paths": 602}, "r²SCAN": {"forms": 18, "paths": 7, "further_tops_looked_at": 15}}, "forms": [{"form": "A", "Ga": {"height_A": -1.14, "neighbours_A": {"Rh": [2.51, 2.52, 2.53, 2.59, 2.6, 2.62, 2.73, 2.76, 2.83]}, "next_atom_beyond_those_A": 3.13, "Voronoi_volume_A3": 14.9, "from_the_nearest_Rh_site_A": 0.08, "Bader_charge_e": 0.66}, "Rh_atom_farthest_off_a_site": {"height_A": 0.98, "neighbours_A": {"N": [2.02, 2.17, 2.19]}, "next_atom_beyond_those_A": 2.44, "Voronoi_volume_A3": 14.0, "from_the_nearest_Rh_site_A": 2.41}, "Ga_to_that_A": 4.88, "host_atoms_well_off_their_sites": 2, "over_the_lowest_form_eV": {"r²SCAN": 0.0}}, {"form": "B", "Ga": {"height_A": -0.72, "neighbours_A": {"N": [2.03]}, "next_atom_beyond_those_A": 2.61, "Voronoi_volume_A3": 14.9, "from_the_nearest_Rh_site_A": 0.19, "Bader_charge_e": 0.86}, "Rh_atom_farthest_off_a_site": {"height_A": 1.19, "neighbours_A": {"N": [2.07, 2.26, 2.35], "Si": [2.33, 2.68], "Rh": [2.51]}, "next_atom_beyond_those_A": 2.76, "Voronoi_volume_A3": 14.4, "from_the_nearest_Rh_site_A": 2.2}, "Ga_to_that_A": 3.73, "host_atoms_well_off_their_sites": 1, "over_the_lowest_form_eV": {"r²SCAN": 1.16}}, {"form": "C", "Ga": {"height_A": 0.53, "neighbours_A": {"N": [1.89, 2.4, 2.46, 2.48], "Rh": [2.3, 2.31, 2.31], "Si": [2.66, 2.68, 2.7]}, "next_atom_beyond_those_A": 3.42, "Voronoi_volume_A3": 11.9, "from_the_nearest_Rh_site_A": 2.08, "Bader_charge_e": 1.14}, "over_the_lowest_form_eV": {"r²SCAN": 1.95}}], "lowest_form_over_the_lowest_state_of_Ga_here_eV": {"r²SCAN": 0.54, "PBEsol": 0.5, "RPBE": 0.56}, "main_hops": [{"hop": 1, "between_forms": ["one that isn't listed", "one that isn't listed"], "atoms_that_move_A": [["Rh", 3.48], ["Ga", 0.93]], "Ga_at_the_top": {"height_A": -1.57, "neighbours_A": {"Rh": [2.24, 2.35, 2.39, 2.49, 2.55, 2.59, 2.63, 2.81, 2.91, 2.92], "N": [2.8]}, "next_atom_beyond_those_A": 3.22, "Voronoi_volume_A3": 12.5, "Bader_charge_e": 0.72}, "top_over_the_lowest_form_eV": {"r²SCAN": 2.8}}, {"hop": 2, "between_forms": ["C", "B"], "atoms_that_move_A": [["Rh", 2.58], ["Rh", 2.31], ["Ga", 1.97]], "Ga_at_the_top": {"height_A": -0.12, "neighbours_A": {"N": [2.07, 2.55], "Rh": [2.35, 2.35, 2.56, 2.57]}, "next_atom_beyond_those_A": 2.84, "Voronoi_volume_A3": 14.1, "Bader_charge_e": 0.93}, "top_over_its_two_ends_eV": {"r²SCAN": [0.92, 1.71]}, "top_over_the_lowest_form_eV": {"r²SCAN": 2.87}}], "lowest_route_along_[-101]": {"hops_in_a_repeat": 14, "repeat_A": {"[-101]": 6.72, "[1-21]": 11.64}, "highest_hop": 2, "migration_barrier_eV": {"r²SCAN": 2.87, "PBEsol": 3.21, "RPBE": 2.69}}, "lowest_route_along_[1-21]": {"hops_in_a_repeat": 14, "repeat_A": {"[-101]": 6.72, "[1-21]": 11.64}, "highest_hop": 2, "migration_barrier_eV": {"r²SCAN": 2.87, "PBEsol": 3.21, "RPBE": 2.69}}}], "result": {"in the perfect crystal": {"carried_in_r²SCAN_by": "Ga in place of Rh, with one Rh vacancy", "activation_energy_eV": {"r²SCAN": 3.37, "PBEsol": 3.71, "RPBE": 3.13}}, "along [-101]": {"carried_in_r²SCAN_by": "Ga in place of Rh, with one Rh vacancy", "activation_energy_eV": {"r²SCAN": 2.76, "PBEsol": 2.92, "RPBE": 2.53}}, "along [1-21]": {"carried_in_r²SCAN_by": "Ga in place of Rh, with one Rh vacancy", "activation_energy_eV": {"r²SCAN": 2.76, "PBEsol": 2.92, "RPBE": 2.53}}, "segregation_energy_eV_negative_if_bound": {"r²SCAN": -0.57, "PBEsol": -0.67, "RPBE": -0.56}, "easiest_top_over_the_lowest_state_in_the_perfect_crystal_eV": {"r²SCAN": 2.18, "PBEsol": 2.25, "RPBE": 1.98}, "easiest_direction_less_the_perfect_crystal_eV": {"r²SCAN": -0.61, "PBEsol": -0.79, "RPBE": -0.6}, "agreement": "The methods agree on the sign. In r²SCAN, PBEsol and RPBE the activation energy is lower along the interface. They span 0.19 eV, or 24% of the largest.", "with_the_segregation_energy_counted": {"about": "That difference plus the segregation energy is the change in the activation energy of the flux of Ga, while it's dilute and in equilibrium with the perfect crystal. A strongly bound one soon fills its sites, and then gains less.", "easiest_direction_less_the_perfect_crystal_eV": {"r²SCAN": -1.18, "PBEsol": -1.46, "RPBE": -1.16}, "agreement": "The methods agree on the sign. In r²SCAN, PBEsol and RPBE that flux has a lower activation energy along the interface. They span 0.30 eV, or 21% of the largest."}, "log10_rates": {"about": "The common logarithm of (kT/h) exp(−E/kT), per second, with that activation energy as E. The prefactor is assumed, and entropies and correlation are left out, so it may be off by a few powers of ten.", "at_100_C": {"easiest direction": {"r²SCAN": -24.4, "PBEsol": -26.5, "RPBE": -21.3, "spread": 5.2}, "perfect crystal": {"r²SCAN": -32.6, "PBEsol": -37.2, "RPBE": -29.4, "spread": 7.8}}, "at_400_C": {"easiest direction": {"r²SCAN": -7.5, "PBEsol": -8.7, "RPBE": -5.8, "spread": 2.9}, "perfect crystal": {"r²SCAN": -12.1, "PBEsol": -14.6, "RPBE": -10.3, "spread": 4.3}}}}, "structures": {"of": "Ga in place of Rh, with one Rh vacancy, at the interface, relaxed in r²SCAN", "cell_A": [[13.4368, 0.0, 0.0], [-6.7184, 11.6366, 0.0], [0.0, 0.0, 22.7301]], "interface_at_z_A": 11.37, "symbols": "Si Si Si N N N N Si Si Si N N N N Si Si Si N N N N Si Si Si N N N N Si Si Si N N N N Si Si Si N N N N Rh Rh Rh Rh Rh Rh Rh Rh Rh Rh Rh Rh Rh Rh Rh Rh Rh Rh Rh Rh Rh Rh Rh Rh Rh Si Si Si N N N N Si Si Si N N N N Si Si Si N N N N Si Si Si N N N N Si Si Si N N N N Si Si Si N N N N Si Si Si N N N N Si Si Si N N N N Si Si Si N N N N Si Si Si N N N N Si Si Si N N N N Si Si Si N N N N Si Si Si N N N N Si Si Si N N N N Si Si Si N N N N Si Si Si N N N N Si Si Si N N N N Si Si Si N N N N Rh Rh Rh Rh Rh Rh Rh Rh Rh Rh Rh Rh Rh Rh Rh Rh Rh Rh Rh Rh Rh Rh Rh Rh Rh Rh Rh Rh Rh Rh Rh Rh Rh Rh Rh Rh Rh Rh Rh Rh Rh Rh Rh Rh Rh Rh Rh Rh Rh Rh Rh Rh Rh Rh Rh Rh Rh Rh Rh Rh Rh Rh Rh Rh Rh Rh Rh Rh Rh Rh Rh Rh Rh Rh Rh Rh Rh Rh Rh Rh Rh Rh Rh Rh Rh Rh Rh Rh Rh Rh Rh Rh Rh Rh Rh Rh Rh Rh Ga", "lowest_form_A": [[5.54, 6.32, 21.01], [5.15, 9.35, 21.0], [2.75, 7.55, 20.96], [4.5, 7.74, 21.07], [11.21, 1.06, 20.9], [6.91, 1.42, 20.9], [2.03, 9.16, 20.9], [-1.2, 10.26, 21.0], [5.16, 1.6, 20.96], [-4.02, 11.43, 21.01], [-2.27, 11.63, 21.07], [4.49, 4.95, 20.89], [0.19, 5.29, 20.89], [2.04, 1.4, 20.89], [-1.2, 2.49, 20.96], [-1.53, 5.52, 21.01], [9.48, 3.67, 21.0], [-2.23, 3.91, 21.07], [-2.25, 8.87, 20.9], [6.88, 9.14, 20.9], [8.8, 5.27, 20.9], [7.87, 1.4, 22.33], [1.57, 10.0, 22.33], [10.71, 0.25, 22.33], [8.96, 0.0, 22.29], [2.17, 6.68, 22.28], [6.59, 6.1, 22.42], [4.6, 10.22, 22.42], [1.18, 5.32, 22.3], [1.52, 2.25, 22.3], [4.01, 4.08, 22.3], [2.24, 3.88, 22.2], [-4.73, 10.64, 22.42], [-0.17, 10.3, 22.42], [4.7, 2.54, 22.28], [7.78, 9.15, 22.37], [8.34, 6.04, 22.37], [-2.68, 8.09, 22.37], [-4.48, 7.76, 22.28], [9.01, 2.75, 22.42], [-0.16, 2.42, 22.28], [-1.86, 6.54, 22.42], [-5.71, 11.63, 1.37], [-0.47, 2.35, 1.54], [-1.8, 4.59, 1.66], [-3.11, 6.84, 1.65], [-4.36, 9.4, 1.65], [3.65, 0.03, 1.66], [2.27, 2.32, 1.72], [0.87, 4.64, 1.72], [-0.51, 6.89, 1.37], [-1.77, 9.26, 1.48], [-0.43, 11.61, 1.4], [4.92, 2.31, 1.54], [3.58, 4.69, 1.72], [2.26, 6.99, 1.54], [0.9, 9.22, 1.62], [8.96, 0.0, 1.68], [7.53, 2.38, 1.62], [6.22, 4.76, 1.37], [4.87, 7.02, 1.66], [3.6, 9.34, 1.4], [11.73, 0.05, 1.62], [10.27, 2.33, 1.4], [8.9, 4.66, 1.48], [7.47, 7.04, 1.65], [6.3, 9.36, 1.48], [5.58, 6.35, 12.32], [5.2, 9.51, 12.32], [2.81, 7.51, 12.36], [4.58, 7.83, 12.38], [11.22, 1.24, 12.39], [6.77, 1.45, 12.37], [2.14, 9.08, 12.38], [-1.21, 10.26, 12.31], [5.1, 1.8, 12.28], [-4.06, 11.51, 12.28], [-2.29, 11.74, 12.24], [4.46, 5.01, 12.3], [0.12, 5.28, 12.27], [1.9, 1.39, 12.33], [-1.22, 2.63, 12.39], [-1.6, 5.6, 12.32], [9.29, 3.75, 12.33], [11.06, 3.99, 12.39], [-2.22, 8.86, 12.31], [6.94, 9.34, 12.24], [8.66, 5.35, 12.31], [7.86, 1.43, 13.67], [1.54, 10.04, 13.65], [10.68, 0.28, 13.68], [8.94, 0.03, 13.6], [2.23, 6.68, 13.77], [6.5, 6.37, 13.79], [4.71, 10.32, 13.75], [1.17, 5.29, 13.68], [1.49, 2.31, 13.7], [3.92, 4.13, 13.71], [2.2, 3.9, 13.62], [-4.46, 10.63, 13.74], [-0.21, 10.24, 13.72], [4.62, 2.54, 13.78], [7.93, 9.26, 13.67], [8.22, 6.23, 13.72], [-2.76, 8.0, 13.71], [-4.5, 7.82, 13.65], [8.86, 2.87, 13.75], [-0.23, 2.58, 13.8], [-2.04, 6.42, 13.77], [5.49, 6.38, 15.2], [5.18, 9.41, 15.17], [2.7, 7.6, 15.18], [4.45, 7.8, 15.15], [11.17, 1.08, 15.17], [6.92, 1.45, 15.16], [1.98, 9.2, 15.15], [-1.21, 10.25, 15.17], [5.18, 1.65, 15.17], [-4.0, 11.49, 15.17], [4.47, 0.04, 15.14], [4.46, 4.96, 15.17], [0.2, 5.35, 15.15], [1.98, 1.45, 15.16], [-1.24, 2.5, 15.21], [-1.55, 5.53, 15.19], [9.41, 3.73, 15.18], [11.16, 3.92, 15.17], [-2.24, 8.83, 15.17], [6.93, 9.24, 15.14], [8.71, 5.34, 15.16], [7.9, 1.44, 16.59], [1.51, 10.05, 16.59], [10.69, 0.22, 16.6], [8.94, 0.02, 16.59], [2.21, 6.76, 16.61], [6.48, 6.36, 16.64], [4.7, 10.25, 16.62], [1.18, 5.33, 16.59], [1.51, 2.29, 16.6], [3.97, 4.1, 16.6], [2.22, 3.9, 16.59], [-4.5, 10.64, 16.62], [-0.24, 10.23, 16.62], [4.7, 2.49, 16.62], [7.91, 9.21, 16.59], [8.23, 6.18, 16.61], [-2.74, 7.98, 16.61], [-4.49, 7.79, 16.6], [8.92, 2.88, 16.62], [-0.24, 2.47, 16.63], [-2.02, 6.38, 16.64], [5.51, 6.36, 18.09], [5.18, 9.38, 18.07], [2.72, 7.59, 18.06], [4.47, 7.78, 18.09], [11.2, 1.04, 18.05], [6.93, 1.46, 18.04], [1.99, 9.19, 18.04], [-1.21, 10.24, 18.07], [5.18, 1.63, 18.06], [-4.0, 11.46, 18.08], [4.47, 0.02, 18.08], [4.49, 4.92, 18.05], [0.21, 5.34, 18.04], [1.99, 1.42, 18.04], [-1.22, 2.48, 18.07], [-1.54, 5.51, 18.08], [9.44, 3.71, 18.07], [-2.25, 3.9, 18.09], [-2.23, 8.81, 18.05], [6.93, 9.22, 18.04], [8.71, 5.31, 18.05], [7.92, 1.43, 19.48], [1.52, 10.04, 19.48], [10.7, 0.19, 19.48], [8.95, 0.01, 19.51], [2.23, 6.74, 19.49], [6.5, 6.33, 19.53], [4.7, 10.22, 19.53], [1.2, 5.32, 19.47], [1.52, 2.28, 19.48], [3.99, 4.07, 19.48], [2.23, 3.89, 19.49], [-4.51, 10.61, 19.53], [-0.23, 10.23, 19.52], [4.7, 2.47, 19.5], [7.9, 9.18, 19.48], [8.25, 6.16, 19.5], [-2.74, 7.97, 19.49], [-4.49, 7.77, 19.51], [8.96, 2.85, 19.52], [-0.23, 2.46, 19.5], [-2.01, 6.37, 19.54], [-4.47, 10.87, 3.79], [0.89, 1.52, 3.76], [-0.46, 3.82, 3.83], [-1.77, 6.17, 3.8], [-3.1, 8.5, 3.75], [-1.76, 10.85, 3.79], [3.64, 1.54, 3.82], [2.25, 3.86, 3.88], [0.9, 6.21, 3.76], [-0.44, 8.5, 3.8], [0.89, 10.84, 3.8], [6.29, 1.52, 3.69], [4.96, 3.87, 3.75], [3.56, 6.24, 3.83], [2.26, 8.55, 3.69], [3.6, 10.84, 3.8], [8.97, 1.55, 3.8], [7.61, 3.86, 3.83], [6.26, 6.19, 3.8], [4.92, 8.54, 3.8], [6.29, 10.85, 3.82], [11.63, 1.54, 3.69], [10.31, 3.84, 3.8], [8.93, 6.17, 3.75], [7.61, 8.56, 3.75], [-3.12, 10.05, 5.95], [2.24, 0.76, 5.93], [0.9, 3.08, 6.03], [-0.42, 5.42, 5.95], [-1.78, 7.73, 5.96], [-0.45, 10.06, 5.98], [4.96, 0.76, 5.97], [3.6, 3.06, 6.03], [2.26, 5.42, 6.02], [0.91, 7.74, 5.97], [2.24, 10.06, 5.96], [7.64, 0.77, 5.95], [6.28, 3.06, 5.99], [4.94, 5.39, 5.94], [3.58, 7.75, 6.0], [4.94, 10.06, 6.0], [10.33, 0.74, 5.96], [8.99, 3.09, 6.0], [7.62, 5.4, 5.97], [6.28, 7.74, 5.97], [-5.81, 10.07, 5.97], [13.0, 0.76, 5.99], [11.67, 3.05, 6.0], [10.31, 5.41, 5.97], [-4.47, 7.73, 5.88], [-1.81, 9.31, 8.18], [3.56, -0.02, 8.08], [2.28, 2.26, 8.2], [0.92, 4.64, 8.18], [-0.41, 6.98, 8.14], [0.87, 9.29, 8.17], [6.3, 0.01, 8.14], [4.95, 2.29, 8.25], [3.62, 4.6, 8.17], [2.25, 6.93, 8.28], [3.57, 9.26, 8.16], [8.99, -0.03, 8.14], [7.69, 2.34, 8.18], [6.29, 4.58, 8.15], [4.94, 6.9, 8.11], [6.28, 9.24, 8.18], [4.97, 11.56, 8.22], [10.38, 2.29, 8.16], [9.01, 4.64, 8.18], [7.65, 6.96, 8.14], [-4.46, 9.23, 8.12], [0.9, -0.01, 8.16], [-0.39, 2.31, 8.3], [-1.73, 4.64, 8.11], [-3.17, 6.98, 8.13], [-0.5, 8.58, 10.41], [-1.83, 11.06, 10.23], [0.8, 6.23, 10.5], [2.13, 8.56, 10.36], [0.9, 10.86, 10.31], [6.49, 1.55, 10.33], [4.92, 3.73, 10.64], [3.46, 5.96, 10.56], [4.81, 8.33, 10.29], [3.62, 10.76, 10.36], [9.09, 1.51, 10.33], [7.72, 3.84, 10.42], [6.33, 6.12, 10.2], [7.6, 8.45, 10.45], [6.32, 10.73, 10.51], [11.7, 1.39, 10.38], [10.52, 3.82, 10.3], [8.99, 6.19, 10.46], [-3.13, 8.55, 10.48], [-4.49, 10.76, 10.17], [1.05, 1.45, 10.46], [-0.18, 3.82, 10.57], [-1.82, 6.26, 10.18], [2.36, 3.67, 10.3]], "top_of_the_easiest_route_A": [[5.54, 6.32, 21.01], [5.15, 9.35, 21.0], [2.75, 7.55, 20.96], [4.5, 7.74, 21.07], [11.21, 1.06, 20.9], [6.91, 1.42, 20.9], [2.03, 9.16, 20.9], [-1.2, 10.26, 21.0], [5.16, 1.6, 20.96], [-4.02, 11.43, 21.01], [-2.27, 11.63, 21.07], [4.49, 4.95, 20.89], [0.19, 5.29, 20.89], [2.04, 1.4, 20.89], [-1.2, 2.49, 20.96], [-1.53, 5.52, 21.01], [9.48, 3.67, 21.0], [-2.23, 3.91, 21.07], [-2.25, 8.87, 20.9], [6.88, 9.14, 20.9], [8.8, 5.27, 20.9], [7.87, 1.4, 22.33], [1.57, 10.0, 22.33], [10.71, 0.25, 22.33], [8.96, 0.0, 22.29], [2.17, 6.68, 22.28], [6.59, 6.1, 22.42], [4.6, 10.22, 22.42], [1.18, 5.32, 22.3], [1.52, 2.25, 22.3], [4.01, 4.08, 22.3], [2.24, 3.88, 22.2], [-4.73, 10.64, 22.42], [-0.17, 10.3, 22.42], [4.7, 2.54, 22.28], [7.78, 9.15, 22.37], [8.34, 6.04, 22.37], [-2.68, 8.09, 22.37], [-4.48, 7.76, 22.28], [9.01, 2.75, 22.42], [-0.16, 2.42, 22.28], [-1.86, 6.54, 22.42], [-5.71, 11.63, 1.37], [-0.47, 2.35, 1.54], [-1.8, 4.59, 1.66], [-3.11, 6.84, 1.65], [-4.36, 9.4, 1.65], [3.65, 0.03, 1.66], [2.27, 2.32, 1.72], [0.87, 4.64, 1.72], [-0.51, 6.89, 1.37], [-1.77, 9.26, 1.48], [-0.43, 11.61, 1.4], [4.92, 2.31, 1.54], [3.58, 4.69, 1.72], [2.26, 6.99, 1.54], [0.9, 9.22, 1.62], [8.96, 0.0, 1.68], [7.53, 2.38, 1.62], [6.22, 4.76, 1.37], [4.87, 7.02, 1.66], [3.6, 9.34, 1.4], [11.73, 0.05, 1.62], [10.27, 2.33, 1.4], [8.9, 4.66, 1.48], [7.47, 7.04, 1.65], [6.3, 9.36, 1.48], [5.52, 6.44, 12.3], [5.13, 9.57, 12.3], [2.67, 7.74, 12.2], [4.47, 7.91, 12.32], [11.27, 1.27, 12.41], [6.77, 1.48, 12.4], [2.15, 9.46, 12.19], [-1.11, 10.21, 12.37], [5.09, 1.71, 12.33], [-4.01, 11.45, 12.32], [-2.23, 11.63, 12.36], [4.47, 5.04, 12.26], [0.04, 5.23, 12.32], [2.05, 1.43, 12.28], [-1.16, 2.66, 12.35], [-1.62, 5.6, 12.35], [9.28, 3.79, 12.33], [11.05, 3.98, 12.37], [-2.21, 8.88, 12.37], [6.87, 9.35, 12.26], [8.68, 5.39, 12.31], [7.86, 1.5, 13.7], [1.57, 10.18, 13.7], [10.7, 0.33, 13.7], [8.96, 0.15, 13.66], [2.15, 6.86, 13.65], [6.47, 6.43, 13.76], [4.68, 10.36, 13.77], [1.14, 5.38, 13.62], [1.55, 2.36, 13.68], [3.94, 4.16, 13.68], [2.21, 3.98, 13.58], [-4.51, 10.66, 13.77], [-0.17, 10.24, 13.82], [4.6, 2.55, 13.77], [7.89, 9.27, 13.68], [8.2, 6.26, 13.71], [-2.78, 8.03, 13.73], [-4.53, 7.86, 13.66], [8.86, 2.93, 13.76], [-0.18, 2.56, 13.78], [-2.08, 6.44, 13.79], [5.48, 6.41, 15.19], [5.16, 9.44, 15.18], [2.69, 7.65, 15.12], [4.45, 7.83, 15.13], [11.2, 1.11, 15.19], [6.91, 1.5, 15.17], [2.03, 9.27, 15.14], [-1.21, 10.27, 15.21], [5.17, 1.67, 15.18], [-4.0, 11.52, 15.19], [4.47, 0.06, 15.16], [4.46, 4.98, 15.15], [0.21, 5.4, 15.14], [2.0, 1.49, 15.15], [-1.2, 2.53, 15.19], [-1.54, 5.56, 15.19], [9.42, 3.77, 15.18], [11.18, 3.94, 15.15], [-2.26, 8.85, 15.2], [6.91, 9.26, 15.15], [8.69, 5.37, 15.16], [7.9, 1.48, 16.6], [1.53, 10.09, 16.6], [10.69, 0.25, 16.61], [8.94, 0.06, 16.6], [2.21, 6.79, 16.57], [6.47, 6.38, 16.63], [4.7, 10.27, 16.63], [1.19, 5.36, 16.57], [1.52, 2.33, 16.6], [3.97, 4.12, 16.59], [2.22, 3.94, 16.58], [-4.51, 10.66, 16.62], [-0.23, 10.24, 16.65], [4.69, 2.52, 16.62], [7.9, 9.23, 16.59], [8.23, 6.2, 16.61], [-2.75, 8.0, 16.62], [-4.5, 7.81, 16.61], [8.93, 2.91, 16.62], [-0.23, 2.5, 16.63], [-2.02, 6.39, 16.64], [5.51, 6.37, 18.09], [5.18, 9.4, 18.07], [2.72, 7.6, 18.04], [4.47, 7.79, 18.08], [11.21, 1.06, 18.06], [6.93, 1.48, 18.05], [2.0, 9.21, 18.03], [-1.21, 10.25, 18.09], [5.18, 1.64, 18.06], [-4.0, 11.48, 18.08], [4.47, 0.03, 18.09], [4.49, 4.94, 18.04], [0.22, 5.36, 18.03], [2.0, 1.44, 18.04], [-1.21, 2.5, 18.07], [-1.54, 5.53, 18.08], [9.44, 3.72, 18.07], [-2.25, 3.92, 18.09], [-2.24, 8.82, 18.07], [6.93, 9.23, 18.04], [8.71, 5.32, 18.05], [7.92, 1.44, 19.48], [1.52, 10.04, 19.48], [10.7, 0.2, 19.48], [8.95, 0.02, 19.51], [2.23, 6.75, 19.48], [6.5, 6.34, 19.53], [4.69, 10.23, 19.53], [1.2, 5.32, 19.47], [1.52, 2.29, 19.48], [3.99, 4.08, 19.47], [2.23, 3.9, 19.49], [-4.51, 10.62, 19.53], [-0.23, 10.24, 19.53], [4.7, 2.48, 19.5], [7.9, 9.19, 19.49], [8.25, 6.16, 19.5], [-2.74, 7.97, 19.5], [-4.49, 7.77, 19.52], [8.96, 2.86, 19.52], [-0.23, 2.47, 19.5], [-2.01, 6.37, 19.54], [-4.48, 10.86, 3.79], [0.88, 1.52, 3.77], [-0.47, 3.82, 3.82], [-1.78, 6.17, 3.79], [-3.1, 8.49, 3.75], [-1.76, 10.84, 3.81], [3.64, 1.52, 3.83], [2.25, 3.84, 3.88], [0.89, 6.2, 3.76], [-0.45, 8.49, 3.79], [0.89, 10.83, 3.8], [6.3, 1.5, 3.7], [4.96, 3.85, 3.76], [3.58, 6.22, 3.82], [2.26, 8.54, 3.68], [3.59, 10.83, 3.81], [8.96, 1.53, 3.81], [7.61, 3.86, 3.82], [6.27, 6.18, 3.79], [4.92, 8.53, 3.79], [6.28, 10.85, 3.83], [11.61, 1.52, 3.7], [10.3, 3.83, 3.8], [8.93, 6.16, 3.75], [7.62, 8.55, 3.75], [-3.15, 10.06, 5.93], [2.22, 0.75, 5.96], [0.88, 3.06, 6.01], [-0.43, 5.39, 5.95], [-1.78, 7.72, 5.96], [-0.44, 10.03, 6.0], [4.96, 0.73, 6.0], [3.6, 3.03, 6.02], [2.26, 5.39, 5.99], [0.92, 7.72, 5.93], [2.24, 10.03, 5.96], [7.63, 0.73, 5.99], [6.29, 3.03, 5.98], [4.94, 5.36, 5.94], [3.59, 7.73, 5.96], [4.94, 10.04, 6.0], [10.31, 0.72, 5.98], [8.97, 3.06, 6.01], [7.62, 5.38, 5.97], [6.29, 7.73, 5.96], [-5.82, 10.06, 5.98], [12.97, 0.74, 6.0], [11.64, 3.03, 5.99], [10.3, 5.39, 5.97], [-4.47, 7.72, 5.9], [-1.83, 9.31, 8.14], [3.54, -0.03, 8.1], [2.22, 2.27, 8.17], [0.92, 4.62, 8.18], [-0.39, 6.93, 8.1], [0.93, 9.22, 8.17], [6.32, -0.07, 8.21], [4.96, 2.25, 8.29], [3.62, 4.56, 8.16], [2.33, 6.88, 8.08], [3.57, 9.24, 8.15], [8.96, -0.1, 8.2], [7.66, 2.28, 8.2], [6.29, 4.56, 8.13], [4.97, 6.88, 8.08], [6.28, 9.23, 8.18], [4.92, 11.5, 8.28], [10.35, 2.22, 8.18], [9.01, 4.61, 8.19], [7.66, 6.95, 8.15], [-4.48, 9.23, 8.15], [0.85, -0.02, 8.16], [-0.44, 2.28, 8.3], [-1.73, 4.62, 8.1], [-3.16, 6.97, 8.14], [-1.87, 10.98, 10.27], [3.5, 1.65, 10.46], [2.26, 3.85, 10.29], [1.45, 7.52, 10.26], [0.78, 10.3, 10.73], [6.5, 1.43, 10.37], [5.05, 3.8, 10.6], [3.58, 5.95, 10.43], [4.78, 8.3, 10.23], [3.47, 10.57, 10.57], [9.04, 1.45, 10.32], [7.72, 3.79, 10.42], [6.34, 6.11, 10.2], [7.54, 8.44, 10.49], [6.27, 10.72, 10.5], [11.58, 1.29, 10.4], [10.5, 3.77, 10.3], [8.99, 6.18, 10.44], [-3.19, 8.53, 10.52], [-4.53, 10.79, 10.21], [0.88, 1.48, 10.54], [-0.21, 4.01, 10.58], [-1.82, 6.2, 10.17], [-0.76, 8.46, 10.26]]}, "run_times": ["search for forms and paths on the learned potential PET-MAD, 23 runs (107 to 294 atoms): 2 to 3,055 s each on 8 vCPUs (AMD EPYC, AMD EPYC 9755, Intel Xeon).", "search for forms and paths on the learned potential PET-MAD, 3 runs (292 to 294 atoms): 93 to 19,953 s each on 16 vCPUs (AMD EPYC, AMD EPYC 9755, Intel Xeon).", "force constants on the learned potential PET-MAD, from which DFT's optimiser starts, 18 runs (292 to 294 atoms): 90 to 848 s each on 8 vCPUs (AMD EPYC, AMD EPYC 9755, Intel Xeon).", "r²SCAN relaxations of forms, paths and saddles in the DFT code, 23 runs (292 to 294 atoms): 13 to 233 s each on one H100.", "r²SCAN single point, with a search for lower electronic states, in the DFT code, 18 runs (107 to 294 atoms): 37 to 134 s each on one H100.", "PBEsol stresses of the perfect crystal, for its lattice, in the DFT code (1 atoms): 6 s on 16 vCPUs (AMD EPYC).", "PBEsol single point, with a search for lower electronic states, in the DFT code, 9 runs (107 to 294 atoms): 22 to 56 s each on one H100.", "RPBE stresses of the perfect crystal, for its lattice, in the DFT code (1 atoms): 5 s on 16 vCPUs (AMD EPYC).", "RPBE single point, with a search for lower electronic states, in the DFT code, 9 runs (107 to 294 atoms): 23 to 62 s each on one H100.", "r²SCAN single point, with a search for lower electronic states, in the DFT code (293 atoms): 112 s on one H200.", "PBEsol single point, with a search for lower electronic states, in the DFT code, 2 runs (108 to 293 atoms): 21 to 47 s each on one H200.", "RPBE single point, with a search for lower electronic states, in the DFT code, 2 runs (108 to 293 atoms): 22 to 56 s each on one H200.", "r²SCAN relaxations of forms, paths and saddles in the DFT code, 5 runs (107 to 108 atoms): 273 to 693 s each on 8 vCPUs (AMD EPYC, AMD EPYC 9755, Intel Xeon)."]}